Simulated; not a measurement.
{"material": "HfRh on O-terminated diamond(001)", "family": "contacts to diamond", "design": {"semiconductor": "diamond", "face": "(001)", "contact": "HfRh", "termination": "O"}, "name": "HfRh on O-terminated diamond(001)", "semiconductor": "diamond", "semiconductor_face": "(001)", "contact": "HfRh", "contact_structure": "relaxed from COD 1522742", "contact_space_group": "Pm-3m", "spin": "none, so any magnetic order is left out", "terminating_element": "O", "segregated_element": null, "method": "Periodic cells of alternating semiconductor and contact, each with two interfaces and its own orientation of the contact, which takes the strain. The learned potential PET-MAD chose each cell's endings and arrangement. Our DFT code then relaxed all but the semiconductor's middle in r²SCAN (PAW, 480 eV). A barrier joins r²SCAN's Fermi level to the bulk's HSE06 band edges through the electrostatic potential in that middle, with spin–orbit coupling in the valence edge. It and the interface energy are means of the cell's two interfaces. The interface energy is against the bulk semiconductor and the strained contact, whose strain energy is the learned potential's, at the chemical potentials given, which are in the middle of any range that is left free, and against the pure element for any added atoms. That with no reservoir has each cell at the potentials that favour it least, of those that the two crystals allow. A relaxation has settled once its forces are under 0.12 eV/Å and the next step promises under 0.03 eV, or once they are under 0.35 eV/Å and two steps have gained under 0.03 eV.", "check_against_measurements": {"summary": "This method failed its comparison with measurements on such contacts. Against published hole barriers of 38 contacts on bare or terminated diamond, it was 0.62 eV off (root mean square), and 0.31 eV too high on average. The difference between two contacts or terminations was 0.66 eV off, which ties with the 0.67 eV of predicting none. Compounds and interface energies are unchecked. That comparison came before terminated faces were made to keep their order, and a rerun of most of those cases was no better. The calculated gap is 5.30 eV, against a measured 5.47 (as quoted by Baumann and Nemanich, Journal of Applied Physics 83, 2072, 1998). So these values are this method's, and aren't known to be a real contact's.", "properties": {}}, "notes": ["with one cell, the barrier is that of the arrangement found, and another search could give a different one", "the interface energy includes the added atoms' binding, against their own gas or crystal, so it can be negative", "every interface is clean and at 0 K; the search lets the outer 3 to 4 Å of each crystal mix, which for a reactive metal can take up most or all of the contact, as that may be only 11 Å thick", "the search is short and can miss the lowest arrangement, and the barriers have no image lowering or band bending", "the k-mesh is shifted to leave out the zone's centre, so states at a band's very edge aren't sampled; a negative barrier means that the Fermi level lies in the band, and its size is rough", "VASP supplied the band edges' small steps from the k-mesh to the true extrema, and the spin–orbit shift", "each face has one terminating atom for each of its outer atoms, and the search favoured arrangements that keep that layer on it under the contact"], "electron_barrier_eV": 3.33, "hole_barrier_eV": 1.97, "hse06_band_gap_eV": 5.3, "interface_energy_J_per_m2": -5.04, "interface_energy_with_no_reservoir_J_per_m2": -4.77, "values_are": "means over the cells", "cells_without_a_result": 0, "barrier_standard_error_eV": 0.66, "barrier_standard_error_is": "from the difference between a cell's two interfaces", "chemical_potentials_against_the_elements_eV": {"C": 0.0, "Hf": -0.87, "Rh": -0.87}, "cells": [{"contact_face": "(100)", "contact_strains_percent": [-2.1, -2.1], "area_angstrom2": 50.7, "formula": "C152Hf22O16Rh20", "electron_barrier_eV": 3.33, "hole_barrier_eV": 1.97, "interface_energy_J_per_m2": -5.04, "rough_electron_barriers_at_the_semiconductors_upper_and_lower_faces_from_the_field_in_its_middle_eV": [3.99, 2.67], "k_mesh": [4, 4, 1], "largest_force_eV_per_angstrom": 0.265, "relaxation_settled": true, "thickest_mixed_layer_angstrom": 0.0, "contact_atoms": 42, "contact_atoms_over_3.6_angstrom_from_the_semiconductors": 35, "structure_from_the_learned_potential": {"lattice_angstrom": [[5.035, 5.035, 0.0], [-5.035, 5.035, 0.0], [-1.119, 1.121, 34.787]], "species": ["Rh", "Rh", "Rh", "Rh", "Rh", "Hf", "Hf", "Hf", "Hf", "O", "O", "O", "O", "O", "O", "O", "O", "C", "C", "C", "C", "C", "C", "C", "C", "C", "C", "C", "C", "C", "C", "C", "C", "C", "C", "C", "C", "C", "C", "C", "C", "C", "C", "C", "C", "C", "C", "C", "C", "C", "C", "C", "C", "C", "C", "C", "C", "C", "C", "C", "C", "C", "C", "C", "C", "C", "C", "C", "C", "C", "C", "C", "C", "C", "C", "C", "C", "C", "C", "C", "C", "C", "C", "C", "C", "C", "C", "C", "C", "C", "C", "C", "C", "C", "C", "C", "C", "C", "C", "C", "C", "C", "C", "C", "C", "C", "C", "C", "C", "C", "C", "C", "C", "C", "C", "C", "C", "C", "C", "C", "C", "C", "C", "C", "C", "C", "C", "C", "C", "C", "C", "C", "C", "C", "C", "C", "C", "C", "C", "C", "C", "C", "C", "C", "C", "C", "C", "C", "C", "C", "C", "C", "C", "C", "C", "C", "C", "C", "C", "C", "C", "C", "C", "C", "C", "C", "C", "C", "C", "O", "O", "O", "O", "O", "O", "O", "O", "Hf", "Hf", "Hf", "Rh", "Rh", "Rh", "Rh", "Rh", "Hf", "Hf", "Hf", "Hf", "Hf", "Rh", "Rh", "Rh", "Rh", "Rh", "Hf", "Hf", "Hf", "Hf", "Hf", "Rh", "Rh", "Rh", "Rh", "Rh", "Hf", "Hf", "Hf", "Hf", "Hf"], "cartesian_positions_angstrom": [[-2.784, 4.516, -11.731], [4.158, 5.366, -11.677], [-0.006, 3.407, -11.687], [-1.881, 7.511, -11.647], [1.099, 6.445, -11.558], [1.417, 3.786, -9.61], [1.097, 8.788, -9.613], [-1.267, 6.187, -9.434], [-1.245, 1.366, -9.351], [0.093, 5.009, -8.405], [2.421, 7.598, -8.41], [-2.596, 4.994, -8.407], [0.094, 2.562, -8.396], [-2.511, 7.534, -8.373], [5.039, 5.049, -8.368], [2.527, 5.061, -8.364], [-0.033, 7.532, -8.363], [0.457, 5.038, -7.059], [-2.969, 5.026, -7.061], [2.058, 7.56, -7.059], [0.457, 2.521, -7.048], [2.095, 5.048, -7.038], [2.096, 2.51, -7.046], [-4.607, 5.049, -7.036], [0.415, 7.536, -7.045], [0.089, 3.781, -6.247], [2.438, 6.303, -6.239], [-2.601, 3.771, -6.248], [0.08, 6.291, -6.235], [2.445, 3.778, -6.24], [-2.59, 6.285, -6.246], [0.07, 1.269, -6.233], [0.075, 8.81, -6.24], [-1.257, 3.77, -5.422], [-1.258, 6.298, -5.42], [3.773, 6.293, -5.421], [3.778, 3.774, -5.419], [1.263, 3.775, -5.266], [1.257, 1.256, -5.261], [-3.771, 3.772, -5.262], [1.258, 6.292, -5.259], [-1.257, 5.035, -4.495], [-1.253, 7.556, -4.49], [-1.261, 2.509, -4.499], [3.771, 5.036, -4.494], [1.258, 2.52, -4.407], [1.258, 7.548, -4.409], [-3.778, 5.029, -4.411], [1.263, 5.033, -4.408], [0.0, 0.0, -3.561], [0.0, 2.518, -3.561], [-2.518, 2.518, -3.561], [-2.518, 5.036, -3.561], [2.518, 2.518, -3.561], [2.518, 5.036, -3.561], [0.0, 5.036, -3.561], [0.0, 7.553, -3.561], [0.0, 1.259, -2.67], [0.0, 3.777, -2.67], [-2.518, 3.777, -2.67], [-2.518, 6.294, -2.67], [2.518, 3.777, -2.67], [2.518, 6.294, -2.67], [0.0, 6.294, -2.67], [0.0, 8.812, -2.67], [-3.777, 3.777, -1.78], [1.259, 1.259, -1.78], [-1.259, 1.259, -1.78], [-1.259, 3.777, -1.78], [-1.259, 6.294, -1.78], [3.777, 3.777, -1.78], [1.259, 3.777, -1.78], [1.259, 6.294, -1.78], [-3.777, 5.036, -0.89], [1.259, 2.518, -0.89], [-1.259, 2.518, -0.89], [-1.259, 5.036, -0.89], [-1.259, 7.553, -0.89], [3.777, 5.036, -0.89], [1.259, 5.036, -0.89], [1.259, 7.553, -0.89], [-2.518, 2.518, 0.0], [-2.518, 5.036, 0.0], [0.0, 0.0, 0.0], [0.0, 2.518, 0.0], [0.0, 5.036, 0.0], [0.0, 7.553, 0.0], [2.518, 2.518, 0.0], [2.518, 5.036, 0.0], [-2.518, 3.777, 0.89], [-2.518, 6.294, 0.89], [0.0, 1.259, 0.89], [0.0, 3.777, 0.89], [0.0, 6.294, 0.89], [0.0, 8.812, 0.89], [2.518, 3.777, 0.89], [2.518, 6.294, 0.89], [-1.259, 1.259, 1.78], [-1.259, 3.777, 1.78], [-3.777, 3.777, 1.78], [1.259, 1.259, 1.78], [1.259, 3.777, 1.78], [1.259, 6.294, 1.78], [-1.259, 6.294, 1.78], [3.777, 3.777, 1.78], [-1.259, 2.518, 2.67], [-1.259, 5.036, 2.67], [-3.777, 5.036, 2.67], [1.259, 2.518, 2.67], [1.259, 5.036, 2.67], [1.259, 7.553, 2.67], [-1.259, 7.553, 2.67], [3.777, 5.036, 2.67], [0.0, 0.0, 3.561], [0.0, 2.518, 3.561], [-2.518, 2.518, 3.561], [-2.518, 5.036, 3.561], [2.518, 2.518, 3.561], [2.518, 5.036, 3.561], [0.0, 5.036, 3.561], [0.0, 7.553, 3.561], [-0.01, 8.822, 4.448], [-2.515, 6.281, 4.456], [0.001, 3.789, 4.451], [2.516, 6.284, 4.452], [-0.005, 6.283, 4.448], [2.512, 3.791, 4.45], [-2.51, 3.786, 4.452], [0.004, 1.246, 4.446], [3.766, 3.792, 5.339], [-1.258, 6.278, 5.34], [-3.775, 3.787, 5.332], [-3.777, 6.276, 5.347], [1.257, 6.289, 5.337], [-1.253, 3.793, 5.344], [3.779, 6.284, 5.334], [1.254, 3.785, 5.347], [-1.27, 7.554, 6.167], [1.256, 7.557, 6.181], [1.247, 2.516, 6.196], [-1.256, 2.516, 6.186], [-1.263, 5.032, 6.269], [3.776, 5.042, 6.267], [-3.787, 5.033, 6.267], [1.25, 5.032, 6.271], [-0.011, 7.554, 7.014], [-2.513, 2.528, 7.038], [2.509, 2.516, 7.039], [-0.009, 2.523, 7.074], [-2.519, 5.037, 7.18], [5.025, 5.036, 7.195], [-0.008, 5.034, 7.203], [2.516, 5.035, 7.197], [-0.009, 8.732, 7.966], [0.003, 6.374, 7.973], [-2.514, 6.372, 8.005], [-2.517, 3.709, 8.011], [2.514, 6.379, 8.017], [2.527, 3.69, 8.02], [0.001, 1.334, 8.055], [-0.008, 3.705, 8.063], [1.232, 8.416, 8.779], [-1.237, 6.686, 8.792], [-1.232, 8.384, 8.794], [1.24, 6.726, 8.791], [-1.273, 1.687, 8.877], [1.285, 1.681, 8.862], [-1.285, 3.357, 8.876], [1.277, 3.344, 8.865], [-3.836, 3.884, 10.046], [-1.205, 6.181, 10.06], [-1.215, 8.79, 10.092], [1.223, 6.324, 10.088], [-1.294, 1.329, 10.231], [1.286, 3.692, 10.222], [-3.707, 6.389, 10.236], [-1.322, 3.685, 10.248], [-0.008, 2.506, 11.338], [2.0, 7.642, 11.245], [-2.021, 7.477, 11.233], [-4.028, 5.608, 13.388], [-0.984, 4.492, 13.387], [0.016, 7.57, 13.434], [3.105, 6.618, 13.486], [1.962, 3.484, 13.494], [4.063, 4.535, 14.85], [-2.016, 6.536, 14.827], [-2.995, 3.564, 14.828], [0.997, 5.567, 14.844], [0.012, 2.536, 14.919], [-4.013, 5.534, 16.685], [0.008, 7.568, 16.63], [-1.001, 4.57, 16.686], [3.014, 6.545, 16.655], [2.038, 3.556, 16.656], [4.039, 4.549, 18.276], [-2.009, 6.573, 18.268], [-3.01, 3.532, 18.274], [1.012, 5.553, 18.28], [0.006, 2.534, 18.293], [-4.006, 5.564, 19.922], [0.028, 7.562, 19.912], [-1.035, 4.543, 19.932], [3.031, 6.537, 19.937], [2.018, 3.576, 19.939], [4.079, 4.551, 21.683], [-1.975, 6.61, 21.644], [-3.044, 3.499, 21.691], [0.982, 5.55, 21.708], [0.0, 2.554, 21.661]]}, "structure_relaxed_in_r2scan": {"lattice_angstrom": [[5.035, 5.035, 0.0], [-5.035, 5.035, 0.0], [-1.137, 1.059, 34.782]], "species": ["Rh", "Rh", "Rh", "Rh", "Rh", "Hf", "Hf", "Hf", "Hf", "O", "O", "O", "O", "O", "O", "O", "O", "C", "C", "C", "C", "C", "C", "C", "C", "C", "C", "C", "C", "C", "C", "C", "C", "C", "C", "C", "C", "C", "C", "C", "C", "C", "C", "C", "C", "C", "C", "C", "C", "C", "C", "C", "C", "C", "C", "C", "C", "C", "C", "C", "C", "C", "C", "C", "C", "C", "C", "C", "C", "C", "C", "C", "C", "C", "C", "C", "C", "C", "C", "C", "C", "C", "C", "C", "C", "C", "C", "C", "C", "C", "C", "C", "C", "C", "C", "C", "C", "C", "C", "C", "C", "C", "C", "C", "C", "C", "C", "C", "C", "C", "C", "C", "C", "C", "C", "C", "C", "C", "C", "C", "C", "C", "C", "C", "C", "C", "C", "C", "C", "C", "C", "C", "C", "C", "C", "C", "C", "C", "C", "C", "C", "C", "C", "C", "C", "C", "C", "C", "C", "C", "C", "C", "C", "C", "C", "C", "C", "C", "C", "C", "C", "C", "C", "C", "C", "C", "C", "C", "C", "O", "O", "O", "O", "O", "O", "O", "O", "Hf", "Hf", "Hf", "Rh", "Rh", "Rh", "Rh", "Rh", "Hf", "Hf", "Hf", "Hf", "Hf", "Rh", "Rh", "Rh", "Rh", "Rh", "Hf", "Hf", "Hf", "Hf", "Hf", "Rh", "Rh", "Rh", "Rh", "Rh", "Hf", "Hf", "Hf", "Hf", "Hf"], "cartesian_positions_angstrom": [[-2.761, 4.567, -11.707], [4.134, 5.401, -11.656], [0.024, 3.518, -11.702], [-1.824, 7.596, -11.618], [1.113, 6.527, -11.553], [1.464, 3.799, -9.646], [1.055, 8.765, -9.664], [-1.257, 6.173, -9.45], [-1.25, 1.372, -9.349], [0.093, 5.005, -8.398], [2.418, 7.602, -8.404], [-2.602, 4.996, -8.405], [0.11, 2.561, -8.41], [-2.514, 7.522, -8.372], [5.035, 5.052, -8.377], [2.536, 5.059, -8.359], [-0.032, 7.53, -8.347], [0.457, 5.037, -7.064], [-2.972, 5.034, -7.073], [2.058, 7.561, -7.063], [0.465, 2.52, -7.067], [2.096, 5.043, -7.044], [2.098, 2.504, -7.052], [-4.608, 5.045, -7.054], [0.416, 7.545, -7.041], [0.093, 3.775, -6.247], [2.438, 6.3, -6.242], [-2.602, 3.782, -6.249], [0.077, 6.29, -6.235], [2.454, 3.774, -6.24], [-2.592, 6.287, -6.245], [0.081, 1.264, -6.247], [0.072, 8.817, -6.234], [-1.256, 3.776, -5.435], [-1.26, 6.284, -5.423], [3.778, 6.3, -5.425], [3.779, 3.774, -5.42], [1.269, 3.774, -5.262], [1.263, 1.26, -5.262], [-3.776, 3.782, -5.262], [1.26, 6.296, -5.257], [-1.258, 5.032, -4.498], [-1.257, 7.548, -4.496], [-1.26, 2.52, -4.499], [3.775, 5.035, -4.497], [1.26, 2.518, -4.407], [1.257, 7.558, -4.41], [-3.777, 5.038, -4.406], [1.26, 5.034, -4.411], [0.0, 0.0, -3.561], [0.0, 2.518, -3.561], [-2.518, 2.518, -3.561], [-2.518, 5.036, -3.561], [2.518, 2.518, -3.561], [2.518, 5.036, -3.561], [0.0, 5.036, -3.561], [0.0, 7.553, -3.561], [0.0, 1.259, -2.67], [0.0, 3.777, -2.67], [-2.518, 3.777, -2.67], [-2.518, 6.294, -2.67], [2.518, 3.777, -2.67], [2.518, 6.294, -2.67], [0.0, 6.294, -2.67], [0.0, 8.812, -2.67], [-3.777, 3.777, -1.78], [1.259, 1.259, -1.78], [-1.259, 1.259, -1.78], [-1.259, 3.777, -1.78], [-1.259, 6.294, -1.78], [3.777, 3.777, -1.78], [1.259, 3.777, -1.78], [1.259, 6.294, -1.78], [-3.777, 5.036, -0.89], [1.259, 2.518, -0.89], [-1.259, 2.518, -0.89], [-1.259, 5.036, -0.89], [-1.259, 7.553, -0.89], [3.777, 5.036, -0.89], [1.259, 5.036, -0.89], [1.259, 7.553, -0.89], [-2.518, 2.518, 0.0], [-2.518, 5.036, 0.0], [0.0, 0.0, 0.0], [0.0, 2.518, 0.0], [0.0, 5.036, 0.0], [0.0, 7.553, 0.0], [2.518, 2.518, 0.0], [2.518, 5.036, 0.0], [-2.518, 3.777, 0.89], [-2.518, 6.294, 0.89], [0.0, 1.259, 0.89], [0.0, 3.777, 0.89], [0.0, 6.294, 0.89], [0.0, 8.812, 0.89], [2.518, 3.777, 0.89], [2.518, 6.294, 0.89], [-1.259, 1.259, 1.78], [-1.259, 3.777, 1.78], [-3.777, 3.777, 1.78], [1.259, 1.259, 1.78], [1.259, 3.777, 1.78], [1.259, 6.294, 1.78], [-1.259, 6.294, 1.78], [3.777, 3.777, 1.78], [-1.259, 2.518, 2.67], [-1.259, 5.036, 2.67], [-3.777, 5.036, 2.67], [1.259, 2.518, 2.67], [1.259, 5.036, 2.67], [1.259, 7.553, 2.67], [-1.259, 7.553, 2.67], [3.777, 5.036, 2.67], [0.0, 0.0, 3.561], [0.0, 2.518, 3.561], [-2.518, 2.518, 3.561], [-2.518, 5.036, 3.561], [2.518, 2.518, 3.561], [2.518, 5.036, 3.561], [0.0, 5.036, 3.561], [0.0, 7.553, 3.561], [-0.003, 8.825, 4.45], [-2.519, 6.283, 4.45], [-0.004, 3.788, 4.454], [2.518, 6.281, 4.45], [0.002, 6.28, 4.448], [2.51, 3.789, 4.45], [-2.519, 3.788, 4.45], [0.002, 1.248, 4.454], [3.769, 3.797, 5.336], [-1.259, 6.285, 5.336], [-3.777, 3.785, 5.338], [-3.777, 6.281, 5.344], [1.26, 6.278, 5.338], [-1.26, 3.795, 5.344], [3.779, 6.287, 5.342], [1.253, 3.784, 5.345], [-1.263, 7.558, 6.171], [1.266, 7.549, 6.175], [1.253, 2.515, 6.194], [-1.255, 2.522, 6.19], [-1.256, 5.039, 6.284], [3.77, 5.045, 6.285], [-3.779, 5.035, 6.281], [1.252, 5.028, 6.282], [-0.0, 7.556, 7.008], [-2.508, 2.526, 7.039], [2.511, 2.523, 7.037], [-0.002, 2.525, 7.069], [-2.519, 5.039, 7.202], [5.032, 5.043, 7.206], [0.0, 5.038, 7.213], [2.509, 5.043, 7.209], [-0.0, 8.738, 7.977], [0.002, 6.378, 7.983], [-2.516, 6.37, 8.013], [-2.522, 3.711, 8.018], [2.518, 6.377, 8.02], [2.518, 3.708, 8.02], [0.0, 1.334, 8.062], [-0.004, 3.711, 8.068], [1.238, 8.4, 8.794], [-1.242, 6.71, 8.794], [-1.241, 8.38, 8.801], [1.244, 6.728, 8.807], [-1.277, 1.695, 8.87], [1.282, 1.694, 8.871], [-1.286, 3.352, 8.875], [1.276, 3.353, 8.873], [-3.835, 3.852, 10.069], [-1.202, 6.225, 10.07], [-1.219, 8.821, 10.097], [1.215, 6.285, 10.103], [-1.3, 1.341, 10.222], [1.3, 3.704, 10.226], [-3.71, 6.386, 10.236], [-1.328, 3.695, 10.24], [-0.002, 2.521, 11.314], [1.996, 7.599, 11.261], [-2.001, 7.513, 11.261], [-4.027, 5.638, 13.438], [-0.996, 4.484, 13.436], [0.01, 7.574, 13.446], [3.107, 6.625, 13.54], [1.946, 3.495, 13.536], [4.059, 4.533, 14.852], [-2.02, 6.545, 14.842], [-2.996, 3.576, 14.845], [0.992, 5.585, 14.853], [0.01, 2.542, 14.947], [-4.011, 5.529, 16.752], [0.009, 7.579, 16.706], [-1.003, 4.586, 16.752], [3.023, 6.554, 16.73], [2.028, 3.566, 16.736], [4.038, 4.557, 18.295], [-2.007, 6.571, 18.287], [-3.009, 3.548, 18.305], [1.015, 5.562, 18.298], [0.008, 2.541, 18.344], [-4.011, 5.592, 19.951], [0.023, 7.57, 19.913], [-1.026, 4.529, 19.952], [3.044, 6.551, 19.963], [2.014, 3.574, 19.963], [4.082, 4.558, 21.687], [-1.979, 6.62, 21.664], [-3.044, 3.504, 21.724], [0.981, 5.555, 21.698], [-0.0, 2.56, 21.766]]}}], "notes_on_the_results": {"notes": ["the search could add or remove atoms at the chemical potentials given, as if from a reservoir, and the interface energy includes what that gained; had the two crystals been their only source, with pure elements left over, the same cells would give −4.77 J/m², or less if those elements reacted in turn"]}, "run_times": ["structure search with the learned potential PET-MAD, 2 runs (210 to 243 atoms): 1,855 to 2,116 s each on 16 vCPUs (AMD EPYC).", "r²SCAN relaxation in our DFT code (210 atoms): 439 s on 16 vCPUs (Intel Xeon).", "r²SCAN single point in our DFT code (210 atoms): 1,313 s on 16 vCPUs (Intel Xeon)."]}